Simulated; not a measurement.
{"formula": "Ba3YbNb2O9", "space_group": "P-3m1", "property": "band gap", "method": {"name": "HSE06, without phonons or spin–orbit coupling", "program": "dft", "known_error": "In our tests on two compounds of divalent ytterbium, HSE06's gap without spin–orbit coupling was 0.3 and 0.85 eV narrower than the measured one."}, "notes": ["HSE06 with spin–orbit coupling isn't set up here for magnets.", "Spin–orbit coupling, which is left out, splits a partly filled f shell, and may change this gap markedly.", "The remaining notes are on the crystal's structure and ground state.", "r²SCAN binds trivalent Yb too weakly, by about 0.6 eV for each Yb atom beyond its usual error, and divalent YbCl₂ by 0.4, in our tests against measurement. It also puts Yb's filled 4f levels too high, which narrows the gap of a compound of divalent Yb or closes it.", "r²SCAN can give a metal moments that are too large, or that the real one lacks, and can choose the wrong order."], "caution": "Some of these results are doubtful; see the notes after them.", "values": {"band_gap_eV": 0.52, "gap_type": "indirect, but nearly direct", "valence_top_at": "L", "conduction_bottom_at": "Γ", "least_direct_gap_eV": 0.53, "least_direct_gap_at": "Γ", "band_gap_with_spin_orbit_eV": null}, "structure": {"cell": {"a": 5.91, "c": 7.263}, "sites": [["Ba", "1a", 0, 0, 0], ["Ba", "2d", "1/3", "2/3", 0.3292], ["Yb", "1b", 0, 0, 0.5], ["Nb", "2d", "1/3", "2/3", 0.8324], ["O", "3e", 0.5, 0, 0], ["O", "6i", 0.1758, 0.8242, 0.683]], "relaxed_in": "r²SCAN", "starting_structure": "a guess, made by putting other elements into another crystal's structure, and relaxing or resizing it with learned potentials"}, "ground_state": {"method": "r²SCAN", "program": "dft", "energy_above_hull_meV_per_atom": 0, "band_gap_eV": 0.0, "band_gap_with_spin_orbit_eV": 0.0, "magnetic_order": "ferrimagnetic", "kind_of_order_is_decided_in_this_method": false}, "notes_on_the_results": {"notes": ["HSE06 loses the moments that r²SCAN has, so its result is for a state without any.", "The structure was relaxed as a metal's, since r²SCAN leaves it no gap.", "The remaining notes are on the crystal's structure and ground state.", "With an open 4f shell on Yb, the crystal may really have a gap: in our tests r²SCAN left none in NaYbS₂, to which HSE06 gave 2.2 eV."]}, "run_times": {"this_property": ["HSE06 single point with band energies, 2 runs (15 atoms, 100 k-points, spin-polarised): 4.7 min (bands at 6 k-points) and 4.8 min (bands at 4 k-points) on 16 vCPUs (AMD EPYC).", "PBEsol+U single point (15 atoms, 18 k-points, spin-polarised): 1.7 min on 4 vCPUs (Intel Xeon).", "HSE06 single point (15 atoms, 100 k-points, spin-polarised): 2.6 min on 16 vCPUs (AMD EPYC).", "Together these used 3.3 vCPU-hours."]}}